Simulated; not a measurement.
{"formula": "RbMgNpBr6", "space_group": "P-31c", "property": "refractive index and optical absorption", "method": {"name": "r²SCAN+rVV10 by independent particles, moved to HSE06's gap, without excitons, local fields, phonons or spin–orbit coupling", "program": "dft", "known_error": "We have no test on magnets, and in our tests on 54 other crystals with direct gaps over 1.2 eV, it missed the refractive index measured below the gap by 3% on average."}, "notes": ["In a magnet one shift for all transitions is crude, and those within an ion's own shell, which colour many such crystals, are missing. With Np, spin–orbit coupling could lower the edge by anything from almost nothing to about 1.2 eV, and no value from this spectrum is corrected for that. If p, d or f levels of Np form a band edge, spin–orbit coupling mixes them, which can brighten a weak or forbidden transition, though not one that parity forbids, and can shrink the spread between polarisations. r²SCAN+rVV10 misplaces the f levels of Np, so the transitions from or to them are unreliable.", "Spin–orbit coupling, which is left out, splits a partly filled f shell, and may change the gap and this spectrum markedly.", "The onsets share the error of HSE06's gap. We have no test on such magnets, and in our tests on four magnetic dioxides of actinides HSE06 missed the measured gap by 0.3 eV on average.", "The remaining notes are on the crystal's structure and ground state.", "A partly filled 5f shell has several states in r²SCAN, and a calculation can end in one that is up to 0.1 eV per atom above the lowest, with another gap and another ranking of the magnetic orders.", "The ground state's moments on neptunium are the spins alone, without the orbital moments that spin–orbit coupling brings. The real moments on neptunium, and their order, may be quite different, or they may vanish.", "r²SCAN puts the filled 5f levels of neptunium too high and the empty ones too low, so the real gap may be much wider than r²SCAN's, as it was by 1.5 to 2 eV in our tests of three dioxides.", "With spin–orbit coupling a gap in r²SCAN+rVV10 is usually too narrow, so it needn't be nearer the real one than the gap without.", "r²SCAN+rVV10 can choose the wrong magnetic order, or give one to a crystal that really has none."], "caution": "The crystal's structure or ground state is in some doubt; see the notes after the results.", "structure": {"cell": {"a": 7.297, "c": 14.19}, "sites": [["Rb", "2b", 0, 0, 0], ["Mg", "2c", "1/3", "2/3", 0.25], ["Np", "2d", "2/3", "1/3", 0.25], ["Br", "12i", 0.0229, 0.3841, 0.139]], "relaxed_in": "r²SCAN+rVV10", "starting_structure": "a calculated one from the Alexandria database"}, "values": {"refractive_index_at_long_wavelengths": 1.7, "electronic_permittivity": 2.89, "refractive_index_at_589_nm": 1.73, "refractive_index_at_589_nm_by_polarisation": {"across c": 1.74, "along c": 1.7}, "birefringence_at_long_wavelengths": 0.036, "birefringence_at_589_nm": 0.042, "abbe_number": 38, "onset_of_direct_absorption_at_1_per_μm_eV": 4.79, "onset_above_band_gap_eV": 0.95, "onset_of_direct_absorption_at_10_per_μm_eV": 4.99, "direct_absorption_at_589_nm_per_μm": 0, "efficiency_of_an_ideal_solar_cell_0.5_μm_thick_by_direct_absorption_percent": 0.0}, "ground_state": {"method": "r²SCAN+rVV10", "program": "dft", "energy_above_hull_meV_per_atom": 68, "magnetic_order": "ferromagnetic", "kind_of_order_is_decided_in_this_method": false}, "notes_on_the_results": {"notes": ["Every transition is moved up by 1.90 eV, which makes the least direct gap 3.89 eV, as in HSE06. The band gap in HSE06 is 3.83 eV, and without phonons nothing is absorbed between the two.", "The transition across r²SCAN+rVV10's least direct gap, at Γ, is forbidden or nearly so: its Kane energy 2|p|²/m is under 0.01 eV. No transition at that point up to 3.0 eV higher has a mean Kane energy of 1 eV.", "Direct absorption that is under 1 per μm, but can still matter in a thick piece, begins at the least direct gap of 3.89 eV.", "Some polarisation reaches 1 per μm at 4.78 eV, and at 4.97 eV all of them do, a spread of 0.19 eV. By axis, it is first reached at 4.78 eV across c and 4.97 eV along c.", "Up to 11 eV, the mean ε₂, smoothed by 0.1 eV, has peaks of 0.91 at 5.4 eV, 0.40 at 6.2 eV, 2.7 at 7.9 eV and 4.8 at 9.9 eV.", "The remaining notes are on the crystal's structure and ground state.", "The magnetic order is undecided, since the lowest states are too close to rank with confidence. The spins lie 7.3 Å or more apart and hardly couple, so they would be paramagnetic at all but the lowest temperatures."]}, "run_times": {"this_property": ["HSE06 single point with band energies (18 atoms, 12 k-points, bands at 3 k-points, spin-polarised): 4.7 min on 16 vCPUs (Intel Xeon).", "HSE06 single point with band energies (18 atoms, 12 k-points, bands at 3 k-points, spin-polarised): 3.9 min on 32 vCPUs (Intel Xeon).", "PBEsol+U single point, 2 runs (18 atoms, 4 k-points, spin-polarised): 9 to 83 s each on 4 vCPUs (Intel Xeon).", "PBEsol+U search for the lowest filling of the orbitals (18 atoms, 4 k-points, spin-polarised, light settings): 88 s on 4 vCPUs (Intel Xeon).", "r²SCAN+rVV10 single point with independent-particle optics, 2 runs (18 atoms, 75 k-points, spin-polarised): 26 s (1 k-point for the optics, 62 empty bands) and 13 min (135 empty bands, k·p interpolation between the k-points) on 16 vCPUs.", "Together these used 7.1 vCPU-hours."]}}